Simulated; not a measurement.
{"formula": "CsPb(CO3)F", "space_group": "P-6m2", "property": "Seebeck coefficient against doping and temperature", "of": {"carriers": "holes"}, "method": {"name": "Boltzmann equation at a constant relaxation time, on r²SCAN's bands with spin–orbit coupling", "program": "The DFT code and BoltzTraP2 26.3.1", "known_error": "In our only tests with gaps over 1 eV in r²SCAN, on three oxides and TiCoSb, whose gaps reach 2.2 eV, it fell short of all 14 measured coefficients, typically by a third."}, "notes": ["BoltzTraP2 interpolated the bands from 97 k-points that symmetry leaves distinct, and misses further points near the edges by about 1 meV.", "Each mass is that of one parabolic band with as many holes and the same conductivity or Seebeck coefficient.", "The values without an axis are for grains of all orientations side by side.", "While one sign of carrier conducts, the coefficient depends on how the relaxation time changes with energy, and not on its length. The second set of values has scattering in proportion to the density of states, which in doped crystals missed measurements by more, nearly always falling short, and sometimes had the wrong sign.", "The highest power factor is sought among the dopings of 10¹⁷ to 10²¹ per cm³ that give the coefficient the carriers' own sign, and leave the Fermi level within 0.5 eV of the gap.", "Doping only moves the Fermi level in the static crystal's bands, which is crude at 10²¹ per cm³. Phonon drag and polarons are left out, and whether the crystal can be so doped or so heated isn't calculated.", "The remaining notes are on the crystal's structure and ground state.", "The gap in r²SCAN is typically 20 to 30% too narrow, by our tests.", "With spin–orbit coupling a gap in r²SCAN is usually too narrow, so it needn't be nearer the real one than the gap without."], "values": {"net_doping_per_cm3": [1e+18, 1e+19, 1e+20, 1e+21], "seebeck_coefficient_microvolt_per_K": {"300 K": [542, 345, 165, 47], "600 K": [639, 441, 249, 84], "900 K": [690, 492, 296, 115]}, "seebeck_coefficient_with_scattering_by_density_of_states_microvolt_per_K": {"300 K": [473, 280, 114, 36], "600 K": [577, 380, 193, 54], "900 K": [633, 435, 242, 71]}, "seebeck_coefficient_by_axis_microvolt_per_K": {"a": {"300 K": [545, 349, 168, 50], "600 K": [644, 447, 254, 92], "900 K": [698, 500, 304, 125]}, "c": {"300 K": [538, 342, 162, 42], "600 K": [633, 436, 243, 76], "900 K": [681, 483, 287, 103]}}, "conductivity_over_relaxation_time_1e18_per_ohm_m_s": {"300 K": [0.034, 0.34, 3.3, 30], "600 K": [0.032, 0.32, 3.2, 28], "900 K": [0.029, 0.29, 2.8, 24]}, "conductivity_over_relaxation_time_by_axis_1e18_per_ohm_m_s": {"a": {"300 K": [0.026, 0.26, 2.5, 24], "600 K": [0.025, 0.25, 2.5, 23], "900 K": [0.023, 0.23, 2.3, 20]}, "c": {"300 K": [0.051, 0.51, 4.9, 41], "600 K": [0.046, 0.46, 4.5, 37], "900 K": [0.04, 0.4, 3.9, 32]}}, "fermi_level_below_the_valence_band_top_eV": {"300 K": [-0.09, -0.03, 0.05, 0.22], "600 K": [-0.25, -0.13, 0.0, 0.21], "900 K": [-0.43, -0.25, -0.06, 0.18]}, "conductivity_mass_in_electron_masses": {"300 K": [0.83, 0.83, 0.84, 0.95], "600 K": [0.88, 0.88, 0.89, 1.0], "900 K": [0.98, 0.98, 0.99, 1.2]}, "seebeck_mass_in_electron_masses": {"300 K": [1.5, 1.5, 1.5, 1.6], "600 K": [1.5, 1.5, 1.6, 1.5], "900 K": [1.5, 1.5, 1.5, 1.4]}, "highest_power_factor_over_relaxation_time_1e10_W_per_m_K2_s": {"300 K": 9.7, "600 K": 25, "900 K": 37}, "doping_at_that_power_factor_per_cm3": {"300 K": 3e+20, "600 K": 4e+20, "900 K": 5e+20}, "seebeck_coefficient_at_that_power_factor_microvolt_per_K": {"300 K": 109, "600 K": 148, "900 K": 166}, "gap_of_these_bands_eV": 3.27}, "structure": {"cell": {"a": 5.414, "c": 4.985}, "sites": [["Cs", "1a", 0, 0, 0], ["Pb", "1d", "1/3", "2/3", 0.5], ["C", "1f", "2/3", "1/3", 0.5], ["O", "3k", 0.8041, 0.1959, 0.5], ["F", "1c", "1/3", "2/3", 0]], "relaxed_in": "r²SCAN", "starting_structure": "a measured one from the Crystallography Open Database"}, "ground_state": {"method": "r²SCAN", "program": "dft", "energy_above_hull_meV_per_atom": 0, "magnetic_order": "none"}, "notes_on_the_results": {"notes": ["The bands have a gap of 3.27 eV, against a gap of 3.98 eV without spin–orbit coupling.", "Within 0.3 eV of their top, the valence bands have maxima at H (2 valleys). Valleys with a barrier of under 15 meV between them count as one."]}, "run_times": {"this_property": ["r²SCAN+SOC single point with band energies, 2 runs (7 atoms, 5×5×5 k-mesh): 8 s (bands at 40 k-points) and 12 s (bands at 76 k-points) on 16 vCPUs (AMD EPYC).", "r²SCAN+SOC single point with band energies (7 atoms, 5×5×5 k-mesh, bands at 5 k-points): 10 s on 4 vCPUs (AMD EPYC).", "BoltzTraP2, band interpolation and Boltzmann transport (7 atoms, 6 bands, 97 irreducible k-points): 7 s on 4 vCPUs (Intel Xeon).", "BoltzTraP2, band interpolation and search for valleys (7 atoms, 6 bands, 97 irreducible k-points): 3 s on 4 vCPUs (Intel Xeon).", "Together these used 6.7 vCPU-minutes."]}}